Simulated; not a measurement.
{"series": "Capture at the levels of Pd_Ga in wurtzite GaN", "what_changes": "the charge", "about": "These values are gathered from the members' own records, and the series may have further members that aren't given here. A pair of members is compared in the methods that have both. The methods disagree on it if two put it in opposite orders, each by more than any stated margin, and it's otherwise too close to tell if one is within that margin. Signs are counted likewise. A percentage is null where the mean size is within the margin. Agreement between methods doesn't show that they're right.", "quantities": [{"quantity": "the level above the valence band, in eV", "methods_and_checks": ["DFT, in supercells of 120 to 224 sites, with the screened hybrid HSE06, r²SCAN with 1/ε∞ of exact exchange (DD-r²SCAN), the middle-range hybrid HISS and plain r²SCAN. Each has its own band edges and its own curves, along the line between the two charges' minima. A small v is a vacancy. HSE06's levels passed their lab check, missing 55 measured ones, mostly in Si, Ge and GaN, by 0.13 eV on average (10% of the gap), while HISS's and r²SCAN's failed it. HSE06's differences within a host missed by 0.14 eV, nearly their own mean size, its only three in oxides were about 0.4 eV too shallow, and no gate oxide or silicon nitride was checked."], "members": [{"member": "(+1/0)", "HSE06": 0.55, "DD-r²SCAN": 0.69, "HISS": 0.66, "r²SCAN": 0.25}, {"member": "(0/-1)", "HSE06": 2.02, "DD-r²SCAN": 2.25, "HISS": 2.2, "r²SCAN": 1.66}, {"member": "(-1/-2)", "note": "It's outside the gap in r²SCAN.", "HSE06": 2.98, "DD-r²SCAN": 3.26, "HISS": 3.3}], "agreement": {"margin": 0.03, "all methods": {"on_each_member's_sign": {"agree": 3, "disagree": 0}, "on_each_pair's_order": {"agree": 3, "disagree": 0}}, "DD-r²SCAN against HSE06": {"on_each_member's_sign": {"agree": 3, "disagree": 0}, "on_each_pair's_order": {"agree": 3, "disagree": 0}, "mean_difference": 0.217, "mean_absolute_difference_as_percent_of_the_mean_size": 11.7, "mean_absolute_difference_in_changes_between_members_as_percent_of_their_mean_size": 5.8}, "HISS against HSE06": {"on_each_member's_sign": {"agree": 3, "disagree": 0}, "on_each_pair's_order": {"agree": 3, "disagree": 0}, "mean_difference": 0.203, "mean_absolute_difference_as_percent_of_the_mean_size": 11.0, "mean_absolute_difference_in_changes_between_members_as_percent_of_their_mean_size": 8.6}, "r²SCAN against HSE06": {"on_each_member's_sign": {"disagree": 0}, "on_each_pair's_order": {"disagree": 0}, "mean_difference": -0.33, "mean_absolute_difference_as_percent_of_the_mean_size": 25.7, "mean_absolute_difference_in_changes_between_members_as_percent_of_their_mean_size": 4.1}}}, {"quantity": "the mean of the two charges' relaxation energies, in eV", "methods_and_checks": ["DFT, in supercells of 120 to 224 sites, with the screened hybrid HSE06, r²SCAN with 1/ε∞ of exact exchange (DD-r²SCAN), the middle-range hybrid HISS and plain r²SCAN. Each has its own band edges and its own curves, along the line between the two charges' minima. A small v is a vacancy. These missed their lab check: 20 in HSE06, mostly in GaN, were too large by 0.17 eV on average (53% of their mean), as an offset and not a factor, though changes within a host were good to 28%."], "members": [{"member": "(+1/0)", "HSE06": 0.49, "DD-r²SCAN": 0.48, "HISS": 0.54, "r²SCAN": 0.38}, {"member": "(0/-1)", "HSE06": 0.48, "DD-r²SCAN": 0.49, "HISS": 0.52, "r²SCAN": 0.44}, {"member": "(-1/-2)", "HSE06": 0.54, "DD-r²SCAN": 0.55, "HISS": 0.6}], "agreement": {"margin": 0.03, "all methods": {"on_each_member's_sign": {"agree": 3, "disagree": 0}, "on_each_pair's_order": {"disagree": 0}}, "DD-r²SCAN against HSE06": {"on_each_member's_sign": {"agree": 3, "disagree": 0}, "on_each_pair's_order": {"disagree": 0}, "mean_difference": 0.00333, "mean_absolute_difference_in_changes_between_members_as_percent_of_their_mean_size": 33.3}, "HISS against HSE06": {"on_each_member's_sign": {"agree": 3, "disagree": 0}, "on_each_pair's_order": {"disagree": 0}, "mean_difference": 0.05, "mean_absolute_difference_as_percent_of_the_mean_size": 9.9, "mean_absolute_difference_in_changes_between_members_as_percent_of_their_mean_size": 33.3}, "r²SCAN against HSE06": {"on_each_member's_sign": {"disagree": 0}, "on_each_pair's_order": {"agree": 0, "disagree": 0}, "mean_difference": -0.075, "mean_absolute_difference_as_percent_of_the_mean_size": 15.5, "mean_absolute_difference_in_changes_between_members_as_percent_of_their_mean_size": null}}}, {"quantity": "the classical barrier to capturing an electron, in eV, where the level is in the gap and the curves give one under 2.5", "methods_and_checks": ["DFT, in supercells of 120 to 224 sites, with the screened hybrid HSE06, r²SCAN with 1/ε∞ of exact exchange (DD-r²SCAN), the middle-range hybrid HISS and plain r²SCAN. Each has its own band edges and its own curves, along the line between the two charges' minima. A small v is a vacancy. These missed their lab check: half of 16 in HSE06 were 0.12 to 2.3 eV where the measured activation energy is under 0.09, so a high one doesn't show that the real capture is slow."], "members": [{"member": "(+1/0)"}, {"member": "(0/-1)", "note": "HSE06's, DD-r²SCAN's, HISS's and r²SCAN's rest on an extended curve.", "r²SCAN": 0.04}, {"member": "(-1/-2)", "HSE06": 0.04, "DD-r²SCAN": 0.01, "HISS": 0.01}]}, {"quantity": "the classical barrier to capturing a hole, in eV, where the level is in the gap and the curves give one under 2.5", "methods_and_checks": ["DFT, in supercells of 120 to 224 sites, with the screened hybrid HSE06, r²SCAN with 1/ε∞ of exact exchange (DD-r²SCAN), the middle-range hybrid HISS and plain r²SCAN. Each has its own band edges and its own curves, along the line between the two charges' minima. A small v is a vacancy. These missed their lab check: half of 16 in HSE06 were 0.12 to 2.3 eV where the measured activation energy is under 0.09, so a high one doesn't show that the real capture is slow."], "members": [{"member": "(+1/0)", "note": "HSE06's, DD-r²SCAN's and r²SCAN's rest on an extended curve.", "HSE06": 0.01, "DD-r²SCAN": 0.04, "HISS": 0.01, "r²SCAN": 0.01}, {"member": "(0/-1)"}, {"member": "(-1/-2)", "note": "HSE06's rests on an extended curve."}]}]}